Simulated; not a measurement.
{"formula": "C6H18CoHgN4Sb2Se5", "space_group": "P-1", "property": "relaxed structure and formation energy", "method": {"name": "r²SCAN+rVV10", "program": "dft", "known_error": "On molecular and organic crystals with hydrogen in our tests, none with a Hubbard U, it put 14 formation energies 0.1 eV per atom below their measured enthalpies, and made volumes 5% too small, on average. Its competing phases and elements may have used any of our builds. Put on one zero, their energies agreed within 0.13 meV per atom in nine of ten, but about one magnetic run in fifty ended in another state."}, "notes": ["The values with spin–orbit coupling rest on a further run, with no atom moved and the spins started along c. All the others leave it out.", "The hull is built from a list of measured and predicted phases of these elements, in the same method. Most of those were relaxed by a learned potential and then loosely by DFT, which in a few left the potential's cell as it was.", "In our tests the cohesive energies of 22 transition metals missed by 0.4 eV per atom on average, and a compound carries its elements' errors in proportion.", "The formation energy leaves out zero-point energy, which matters with so much hydrogen, and in our tests those of compounds rich in N–H bonds lay 0.06 to 0.19 eV per atom below their measured enthalpies.", "An organic compound can lie far above the hull and still keep, since its bonds change only over high barriers.", "The groups are judged by their atoms' distances, and leave out bonds to metals.", "A label such as N1 counts that element's sites, in the structure's order.", "Our list of phases has no other structure of this formula, so none was compared.", "Without a U, the gap in r²SCAN+rVV10 of a compound with moments on an open d shell can be several times too narrow.", "r²SCAN+rVV10 can choose the wrong magnetic order, or give one to a crystal that really has none."], "structure": {"cell": {"a": 7.467, "b": 10.552, "c": 12.591, "alpha": 69.29, "beta": 79.85, "gamma": 88.17}, "sites": [["N", "2i", 0.0136, 0.2607, 0.275], ["N", "2i", 0.1674, 0.961, 0.2373], ["N", "2i", 0.2133, 0.2252, 0.08], ["N", "2i", 0.4772, 0.2267, 0.209], ["H", "2i", -0.0052, 0.1143, 0.0689], ["H", "2i", 0.0373, 0.3655, 0.9848], ["H", "2i", 0.0312, 0.9353, 0.2649], ["H", "2i", 0.0589, 0.3457, 0.2852], ["H", "2i", 0.0838, 0.7842, 0.654], ["H", "2i", 0.1541, 0.6125, 0.8378], ["H", "2i", 0.1462, 0.7846, 0.8275], ["H", "2i", 0.1648, 0.4267, 0.064], ["H", "2i", 0.1567, 0.9017, 0.0931], ["H", "2i", 0.1799, 0.1412, 0.9535], ["H", "2i", 0.2358, 0.8805, 0.2823], ["H", "2i", 0.362, 0.9805, 0.0917], ["H", "2i", 0.3633, 0.6465, 0.9505], ["H", "2i", 0.4018, 0.3456, 0.9326], ["H", "2i", 0.4313, 0.4192, 0.0989], ["H", "2i", 0.435, 0.8506, 0.7888], ["H", "2i", 0.4736, 0.1836, 0.0092], ["H", "2i", 0.4857, 0.7271, 0.7387], ["Hg", "2i", 0.159, 0.3328, 0.7196], ["Co", "2i", 0.2243, 0.1309, 0.2733], ["Sb", "2i", 0.2982, 0.5736, 0.378], ["Sb", "2i", 0.4287, 0.1719, 0.5326], ["C", "2i", 0.0647, 0.6983, 0.8313], ["C", "2i", 0.0894, 0.3384, 0.0662], ["C", "2i", 0.1434, 0.1186, 0.0469], ["C", "2i", 0.2138, 0.983, 0.113], ["C", "2i", 0.3999, 0.2708, 0.0197], ["C", "2i", 0.4944, 0.3273, 0.0911], ["Se", "2i", 0.1258, 0.342, 0.4959], ["Se", "2i", 0.1644, 0.6145, 0.1924], ["Se", "2i", 0.2542, 0.003, 0.4756], ["Se", "2i", 0.3192, 0.0885, 0.7537], ["Se", "2i", 0.4028, 0.5263, 0.6858]], "relaxed_in": "r²SCAN+rVV10", "before_relaxation": {"source": "a measured one from the Crystallography Open Database", "space_group": "P-1", "cell": {"a": 7.508, "b": 10.678, "c": 12.587, "alpha": 69.63, "beta": 78.97, "gamma": 86.99}, "sites": [["N", "2i", 0.0132, 0.26, 0.2775], ["N", "2i", 0.1666, 0.9583, 0.2432], ["N", "2i", 0.2148, 0.2157, 0.0867], ["N", "2i", 0.4766, 0.2219, 0.2117], ["H", "2i", 0.0144, 0.1083, 0.0689], ["H", "2i", 0.0459, 0.3482, 0.9996], ["H", "2i", 0.0478, 0.9369, 0.2676], ["H", "2i", 0.0531, 0.3333, 0.2859], ["H", "2i", 0.0755, 0.7783, 0.6618], ["H", "2i", 0.138, 0.6218, 0.8337], ["H", "2i", 0.1393, 0.7718, 0.8267], ["H", "2i", 0.1584, 0.4094, 0.0635], ["H", "2i", 0.1591, 0.907, 0.1053], ["H", "2i", 0.1873, 0.1271, 0.9718], ["H", "2i", 0.23, 0.8897, 0.2825], ["H", "2i", 0.3441, 0.9747, 0.098], ["H", "2i", 0.3809, 0.6628, 0.9428], ["H", "2i", 0.3978, 0.3232, 0.9491], ["H", "2i", 0.4346, 0.4015, 0.0935], ["H", "2i", 0.4395, 0.8414, 0.7884], ["H", "2i", 0.4688, 0.1816, 0.0153], ["H", "2i", 0.4992, 0.7362, 0.7416], ["Hg", "2i", 0.1654, 0.3421, 0.714], ["Co", "2i", 0.2228, 0.1292, 0.2768], ["Sb", "2i", 0.2976, 0.577, 0.3743], ["Sb", "2i", 0.4292, 0.1749, 0.5292], ["C", "2i", 0.0638, 0.7002, 0.828], ["C", "2i", 0.0924, 0.3305, 0.0701], ["C", "2i", 0.146, 0.1093, 0.0536], ["C", "2i", 0.2135, 0.9777, 0.1208], ["C", "2i", 0.4009, 0.258, 0.025], ["C", "2i", 0.4923, 0.3183, 0.0926], ["Se", "2i", 0.1354, 0.3495, 0.4933], ["Se", "2i", 0.1583, 0.6131, 0.1947], ["Se", "2i", 0.2516, 0.0085, 0.482], ["Se", "2i", 0.3235, 0.0989, 0.7477], ["Se", "2i", 0.4052, 0.5202, 0.6933]]}}, "values": {"formation_energy_eV_per_atom": -0.212, "energy_above_hull_meV_per_atom": 71, "cohesive_energy_eV_per_atom": 3.79, "band_gap_eV": 1.73, "gap_is_direct": false, "least_direct_gap_eV": 1.75, "density_g_per_cm3": 3.8, "volume_Å3_per_atom": 12.34, "magnetic_order": "antiferromagnetic", "kind_of_order_is_decided_in_this_method": true, "net_moment_μB_per_formula_unit": 0.0, "formation_energy_with_spin_orbit_eV_per_atom": -0.212, "band_gap_with_spin_orbit_eV": 1.68, "covalent_groups_of_non_metals_per_formula_unit": {"C6H18N4": 1}, "dimensions_of_bonding": 2, "is_polar": false, "nearest_neighbours_Å": {"N–H": 1.02, "H–C": 1.09, "N–C": 1.47, "N–Co": 2.06, "Co–Se": 2.47, "H–Se": 2.54, "Sb–Se": 2.56, "Hg–Se": 2.6}, "neighbours": {"N1, N2 and N4": "2 H at 1.02 to 1.03 Å (106 to 107° apart), 1 C at 1.47 to 1.48 Å and 1 Co at 2.06 to 2.07 Å (C–N–Co 112 to 114°)", "N3": "3 C at 1.47 Å and 1 Co at 2.30 Å", "H1, H2, H6, H7, H8, H9, H10, H12, H13, H14, H15 and H17": "1 C at 1.09 to 1.10 Å", "H3, H4, H5, H16 and H18": "1 N at 1.02 to 1.03 Å, facing 1 Se at 2.54 to 2.74 Å (N–H···Se 150 to 160°)", "H11": "1 N at 1.02 Å, facing 1 Se at 3.28 Å (N–H···Se 118°, beyond van der Waals contact)", "Hg": "4 Se at 2.60 to 2.84 Å [HgSe₄, with angles of 88 to 129°]", "Co": "4 N (2 at 2.06, 1 at 2.07 and 1 at 2.30 Å) and 1 Se at 2.47 Å [CoN₄Se trigonal bipyramid]", "Sb1": "3 Se (1 at 2.56, 1 at 2.59 and 1 at 2.61 Å) [SbSe₃ trigonal pyramid]", "Sb2": "5 Se (4 at 2.59 to 2.96 and 1 at 3.48 Å)", "C1, C2, C3, C4, C5 and C6": "2 H at 1.09 to 1.10 Å (107 to 108° apart), 1 N at 1.47 to 1.48 Å and 1 C at 1.51 Å (N–C–C 108 to 110°)", "Se1": "2 Sb at 2.61 and 2.84 Å and 1 Hg at 2.84 Å", "Se2": "1 Sb at 2.59 Å and 1 Hg at 2.60 Å (Sb–Se–Hg 94°)", "Se3": "1 Co at 2.47 Å and 2 Sb at 2.60 and 2.96 Å", "Se4": "1 H at 2.54 Å (bonded to another atom), 1 Sb at 2.59 Å and 1 Hg at 2.73 Å (Sb–Se–Hg 87°)", "Se5": "2 Sb at 2.56 and 3.48 Å and 1 Hg at 2.65 Å"}, "shortest_distances_of_other_pairs_Å": {"Hg–Sb": 3.66, "N–Sb": 3.86, "Sb–Sb": 3.99, "Co–Sb": 4.0}, "lowest_mixture_of_other_formulas": [{"formula": "NH3", "space_group": "P2_13", "share_of_atoms": 0.432, "formation_energy_eV_per_atom": -0.365, "structure_is_from": "the Materials Project"}, {"formula": "CH4", "space_group": "I-43m", "share_of_atoms": 0.203, "formation_energy_eV_per_atom": -0.258, "structure_is_from": "the Materials Project"}, {"formula": "C", "share_of_atoms": 0.122}, {"formula": "Sb2Se3", "space_group": "Pnma", "share_of_atoms": 0.108, "formation_energy_eV_per_atom": -0.289, "structure_is_from": "the Materials Project"}, {"formula": "HgSe", "space_group": "P3_221", "share_of_atoms": 0.054, "formation_energy_eV_per_atom": -0.254, "structure_is_from": "the Materials Project"}, {"formula": "CoSe2", "space_group": "Pnnm", "share_of_atoms": 0.049, "formation_energy_eV_per_atom": -0.363, "structure_is_from": "the Materials Project"}, {"formula": "CoSbSe", "space_group": "Pmn2_1", "share_of_atoms": 0.032, "formation_energy_eV_per_atom": -0.326, "structure_is_by_analogy": true}], "energy_above_that_mixture_meV_per_atom": 71}, "measured": ["Measured at an unlisted temperature: a = 7.508 Å, b = 10.678 Å, c = 12.587 Å, α = 69.63°, β = 78.97° and γ = 86.99° (Wang et al., Dalton Transactions, 2012; COD 7019155). The relaxed volume is 1.7% smaller. In the measured cell, the relaxed fractional coordinates put every atom but H within 0.13 Å of its measured place, and every H within 0.26 Å. A measured place of H is often rough, above all where it was found with X-rays, which hardly see H and put it too near the atom that it is bonded to.", "Measured: volume 12.55 Å³/atom (296 K, diffraction)."], "notes_on_the_results": {"notes": ["DFT reaches this structure both by itself and after a learned potential has taken the relaxation's first steps. No distortion of lower symmetry was looked for, except any that an order of spins or orbitals brings, so the crystal may be unstable against one.", "Through its 4 Se, Hg shares an edge with 1 Sb, and corners with 4 Sb. Through its 4 N and 1 Se, Co shares corners with 2 Sb. Through its 3 Se, Sb1 shares an edge with 1 Sb, and corners with 3 Hg. Through its 5 Se, Sb2 shares edges with 1 Hg and 2 Sb, and corners with 1 Hg and 2 Co. That count leaves out C.", "The strongest bonds, judged by their lengths, form layers, and the shortest contact between those is H–H at 2.52 Å. Between atoms other than H it is C–C at 3.55 Å.", "The formation energy is relative to N₂ molecules, H₂ molecules, solid Hg, ferromagnetic fcc Co (lower in r²SCAN+rVV10 than its usual form), rhombohedral Sb, graphite and trigonal Se.", "The HgSe in the mixture lies 24 meV per atom below its usual form, which is in space group F-43m (COD 9000047).", "The band gap is indirect, from the zone-boundary point k = (0.5, 0, 0) to the zone-boundary point k = (0, 0, 0.5). The least direct gap lies at the zone-boundary point k = (0.5, 0, 0). Here k is in the reciprocal axes of the conventional cell."]}, "run_times": {"relaxation_and_ground_state": ["The learned potential PET-OMat, first guess at the structure, which DFT may not use (74 atoms): 33 s on 4 vCPUs (AMD EPYC).", "r²SCAN+rVV10 single point, 24 runs: from 6 s (74 atoms, 12 k-points, light settings) to 83 s (148 atoms, 6 k-points, spin-polarised, light settings) on 16 vCPUs, summing to 13 min.", "r²SCAN+rVV10 relaxation, 4 runs (74 atoms, spin-polarised): from 74 s (12 k-points, 9 steps) to 1.9 min (48 k-points, 2 steps) on 16 vCPUs, summing to 6.6 min.", "r²SCAN+rVV10 single point with band energies, 4 runs (74 atoms, spin-polarised): from 48 s (12 k-points, bands at 13 k-points) to 5.4 min (48 k-points, bands at 74 k-points) on 16 vCPUs (Intel Xeon), summing to 14 min.", "r²SCAN+rVV10+SOC single point with band energies (74 atoms, 12 k-points, bands at 13 k-points): 3.1 min on 16 vCPUs (Intel Xeon).", "Together these used 10 vCPU-hours."]}}